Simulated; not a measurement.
{"step": "Si–H → bare Si + H in a nearby bond", "site": "a dangling bond on Si, backed by three Si (a centre of the Pb family)", "place": "1.1 Å into the Si from interface 1, Si(001) under SiO₂", "stack": "SiO₂ on Si(001) (model 2)", "series": ["H that leaves one passivated site, to end in a nearby bond (at H132, a dangling bond on Si, backed by three Si (a centre of the Pb family)) in a stack of SiO₂ on Si(001) (model 2), by the charge", "the step X–H → bare X + H in a nearby bond (X is the site's own atom), at the dangling bonds in a stack of SiO₂ on Si(001) (model 2)"], "model": "The clean cell has 257 atoms and is 12.2 × 12.2 Å in the plane. It repeats 18 Å of Si and 12 Å of amorphous SiO₂, with no vacuum. In the plane the Si has r²SCAN's lattice constant (a = 5.444 Å). The film is one small, fully bonded network of about 2.2 g/cm³, which stands in for the glass. The channel's atoms with one, two and three bonds to O number 5, 4 and 3 at interface 1, and 3, 4 and 5 at interface 2. The cell is one of 48 networks that were annealed by switching bonds under a model of springs, with six H atoms on chosen sorts of site. The learned potential PET-MAD relaxed the lowest, and r²SCAN chose among eight for a low energy, a clean gap, a small field in the channel and a usual density. The cell was aged until 47 anneals and pushes with PET-MAD proposed nothing that r²SCAN put 0.01 eV lower. r²SCAN then relaxed its atoms and its period. A real interface has many local structures, and this is only one.", "method": "Plane-wave PAW DFT in our DFT code, with waves that fade out about a cutoff of 510 eV and end at 561, the one k-point (¼, ¼, ¼) and 0.01 eV of Gaussian smearing. A model of springs sketched routes for this step, with its possible partners and the sides from which they meet. A learned potential followed those, and proposed 4 routes. The meta-GGA r²SCAN took a single point at each one's top, and relaxed the ends of each, with all atoms free in a fixed lattice. It ran a climbing-image nudged elastic band of five inner images on 3 of them, and the one with about the lowest top is given, with a preference for the named bonds and for low ends. The screened hybrid HSE06 then relaxed that route's ends and band again. The values in the double range-separated hybrid HISS are single points on HSE06's structures. The values in the GGA RPBE are single points on r²SCAN's structures. The periodic images of each stage's fitted dipole are removed by this study's own model of layered dielectrics. Every functional's start, top and end were solved with a search for lower electronic states. This is one step at one site of one model, and another mechanism can be lower. The energies have no vibrations, tunnelling or temperature.", "known_errors": "Against 10 measured activation energies of H₂'s reaction with dangling bonds and of the H's loss, with zero-point terms, HSE06 was 0.35 eV off on average (16% of their size). That missed our marks, but beat predicting no change between like cases. The others' mean misses were: HISS 0.36 eV (17%), r²SCAN 0.39 eV (18%). At the Si and Ge of a channel, its barriers counted from H₂ in the gas were on average 0.33 eV too low (21%), and its energies to free an H atom 0.48 eV too high (18%). Some of the measured barriers count from H₂ dissolved in the oxide, which could move that first error by 0.1 eV (6%) either way. Those are all in Si, SiGe, SiC or SiO₂, and no other material's, passivant's or step's energy was checked. In 162 cases drawn at random, a wider search from another seed found a top over 0.1 eV lower in r²SCAN for 11, by up to 1.05 eV (65% of its barrier). In 124 cases, VASP's r²SCAN barrier on the same structures differed by 0.01 eV on average (0.9%).", "conventions": "The reaction energy is the end's less the start's. Each is this route's own local minimum, with the reactants or the products side by side, and their lowest form can lie well under it. Atoms keep their numbers in the clean stack, but for added ones and the site's own H, which follow those, and z runs across the layers. Each near atom is given in one periodic image, so a bond may cross the cell's edge. An IAO charge is an atom's charge in our DFT code's intrinsic atomic orbitals.", "bonds_in_HSE06": {"broken": ["Si113–Si155", "Si123–H258"], "formed": ["Si113–H258", "Si155–H258"]}, "barrier_eV": {"HSE06": 2.67, "HISS": 2.94, "r²SCAN": 2.55, "RPBE": 2.43}, "reverse_barrier_eV": {"HSE06": 0.69, "HISS": 0.79, "r²SCAN": 0.67, "RPBE": 0.61}, "reaction_energy_eV": {"HSE06": 1.98, "HISS": 2.14, "r²SCAN": 1.89, "RPBE": 1.82}, "agreement_of_the_functionals": {"spread_of_the_barrier": "0.51 eV, or 19% of HSE06's barrier", "all_give_the_reaction_energy_one_sign": true}, "paths": {"HSE06": {"distance_along_it_angstrom": [0.0, 0.6, 1.29, 2.01, 2.65, 3.49, 4.27], "uncorrected_energy_eV": [0.0, 0.14, 0.78, 2.02, 2.67, 2.13, 1.98], "lengths_angstrom": {"Si113–Si155": [2.37, 2.36, 2.38, 2.4, 2.59, 3.06, 3.21], "Si113–H258": [3.11, 2.88, 2.38, 1.79, 1.56, 1.62, 1.64], "Si123–H258": [1.48, 1.48, 1.5, 1.56, 2.02, 2.73, 3.12], "Si155–H258": [4.17, 3.69, 3.0, 2.51, 1.98, 1.59, 1.59]}}, "r²SCAN": {"distance_along_it_angstrom": [0.0, 0.69, 1.36, 1.92, 2.6, 3.43, 4.21], "uncorrected_energy_eV": [0.0, 0.2, 0.84, 1.79, 2.55, 2.04, 1.89], "lengths_angstrom": {"Si113–Si155": [2.37, 2.37, 2.38, 2.41, 2.6, 3.06, 3.22], "Si113–H258": [3.11, 2.78, 2.34, 1.88, 1.58, 1.61, 1.64], "Si123–H258": [1.49, 1.49, 1.5, 1.56, 2.04, 2.74, 3.12], "Si155–H258": [4.19, 3.59, 2.95, 2.51, 1.96, 1.6, 1.59]}}}, "hydrogen's_vibrations_in_r²SCAN": {"moving_atoms_with_all_others_held": ["H258"], "harmonic_modes_per_cm": {"start": [608, 621, 2176], "top": ["767i", 645, 1718], "end": [579, 690, 1944]}, "zero_point_energy_to_add_eV": {"barrier": {"H": -0.065, "D": -0.046}, "reverse_barrier": {"H": -0.053, "D": -0.037}, "reaction_energy": {"H": -0.012, "D": -0.008}}}, "rates": {"about": "Estimates as (kT/h) exp(−barrier/kT), with any zero-point term above, and with no entropy or tunnelling. They are for atoms that already lie as at that end, so the supply of a reactant isn't in them. A barrier under 0.15 eV has none, nor has a path with no top between its ends, or an end that is held or that lies over a dip. The isotope ratio is from the harmonic partition functions of the modes above. An error of 0.1 eV is a factor of 18 at 125 °C, and of 6 at 400 °C.", "forward at 125 °C": {"log10_per_second": {"HSE06": -20.1, "HISS": -23.5, "r²SCAN": -18.5, "RPBE": -17.0}, "spread_in_decades": 6.5, "rate_over_that_with_D_for_every_moving_H": 2.0}, "forward at 400 °C": {"log10_per_second": {"HSE06": -6.4, "HISS": -8.4, "r²SCAN": -5.5, "RPBE": -4.6}, "spread_in_decades": 3.8, "rate_over_that_with_D_for_every_moving_H": 1.6}, "reverse at 125 °C": {"log10_per_second": {"HSE06": 4.9, "HISS": 3.6, "r²SCAN": 5.1, "RPBE": 5.9}, "spread_in_decades": 2.3, "rate_over_that_with_D_for_every_moving_H": 1.8}, "reverse at 400 °C": {"log10_per_second": {"HSE06": 8.4, "HISS": 7.6, "r²SCAN": 8.5, "RPBE": 9.0}, "spread_in_decades": 1.4, "rate_over_that_with_D_for_every_moving_H": 1.6}}, "electrons_in_HSE06": {"gap of Si, eV": 1.13, "start": {"iao_charges": {"H258": -0.06, "Si123": 0.01, "Si113": -0.11, "Si155": 1.08}}, "top": {"iao_charges": {"H258": 0.04, "Si123": -0.32, "Si113": 0.04, "Si155": 1.12}, "localised orbitals over the valence edge of Si": [{"eV": 0.07, "spin": "both", "filling": 1.0, "largest_shares": {"Si123": 0.35, "Si131": 0.07, "Si128": 0.06}}]}, "end": {"iao_charges": {"H258": -0.19, "Si123": -0.33, "Si113": 0.21, "Si155": 1.29}, "localised orbitals over the valence edge of Si": [{"eV": 0.1, "spin": "both", "filling": 1.0, "largest_shares": {"Si123": 0.36, "Si131": 0.07, "Si128": 0.06}}]}}, "ends_in_HSE06": {"start": [{"atom": "H258", "bonds_angstrom": {"Si123": 1.483}}, {"atom": "Si123", "bonds_angstrom": {"H258": 1.483, "Si113": 2.356, "Si112": 2.377, "Si131": 2.415}, "bond_angles_degrees": [105.0, 105.8, 106.3, 109.1, 113.4, 116.7]}, {"atom": "Si113", "bonds_angstrom": {"Si104": 2.354, "Si123": 2.356, "Si155": 2.37, "Si103": 2.377}, "bond_angles_degrees": [106.5, 107.5, 107.7, 111.3, 111.9, 112.0]}, {"atom": "Si155", "bonds_angstrom": {"O209": 1.617, "O255": 1.625, "Si118": 2.32, "Si113": 2.37}, "bond_angles_degrees": [105.4, 106.1, 107.4, 110.6, 113.0, 113.8]}], "end": [{"atom": "H258", "bonds_angstrom": {"Si155": 1.585, "Si113": 1.645}, "bond_angles_degrees": [168.7]}, {"atom": "Si123", "bonds_angstrom": {"Si113": 2.31, "Si112": 2.379, "Si131": 2.408}, "bond_angles_degrees": [91.6, 98.0, 110.0]}, {"atom": "Si113", "bonds_angstrom": {"H258": 1.645, "Si123": 2.31, "Si104": 2.345, "Si103": 2.38}, "bond_angles_degrees": [92.5, 101.3, 102.7, 112.9, 115.4, 124.7]}, {"atom": "Si155", "bonds_angstrom": {"O209": 1.584, "H258": 1.585, "O255": 1.597, "Si118": 2.282}, "bond_angles_degrees": [102.5, 103.0, 107.8, 112.1, 113.2, 116.5]}]}, "near_atoms_in_HSE06_angstrom": {"start": {"H258": [-1.58, -1.49, 0.85], "Si113": [-0.08, -0.01, -1.44], "Si155": [1.82, 0.69, -0.2], "Si123": [-1.95, -0.37, -0.05], "O209": [2.26, -0.45, 0.86], "O255": [1.57, 2.04, 0.66], "O221": [-0.84, 2.32, 1.62], "Si131": [-2.28, 1.72, 1.11], "O220": [0.79, -2.1, 2.25], "Si103": [0.52, -1.97, -2.64], "Si146": [2.27, -1.86, 1.63], "Si122": [0.53, 3.11, 1.29], "Si104": [-0.66, 1.74, -2.9], "O219": [-1.41, -1.28, 3.42], "Si112": [-3.76, -1.15, -1.38], "Si118": [3.66, 1.14, -1.54], "Si162": [-0.09, -2.21, 3.59], "O191": [-3.25, 1.66, 2.41], "Si128": [-3.13, 3.19, -0.46], "Si92": [-1.31, -2.53, -4.04], "O190": [-3.85, -1.77, 2.47], "Si7": [-2.99, -1.36, 3.79], "Si93": [-2.49, 1.14, -4.25], "Si106": [3.0, 2.96, -2.86], "O224": [4.16, 0.68, 3.13], "O254": [-0.75, -4.98, 1.5], "Si166": [5.61, 1.3, -0.21], "O183": [5.38, 2.06, 1.25]}, "top, those over 0.1 Å from the start": {"H258": [0.0, 0.0, 0.0], "Si113": [-0.26, -0.03, -1.54], "Si123": [-1.93, -0.56, 0.17]}, "end, those over 0.1 Å from the start": {"H258": [0.8, 0.52, -0.76], "Si113": [-0.5, -0.12, -1.55], "Si155": [2.16, 0.84, -0.01], "Si123": [-1.94, -0.63, 0.18], "O209": [2.34, -0.43, 0.92], "O255": [1.81, 2.15, 0.82], "O221": [-0.72, 2.15, 1.46], "Si131": [-2.22, 1.6, 1.05], "Si118": [3.77, 1.17, -1.6], "O191": [-3.11, 1.69, 2.41]}}, "other_routes_in_r²SCAN": ["Its top lies 0.05 eV over the given one's.", "Its top lies 0.05 eV over the given one's."], "run_times": ["r²SCAN relaxation in our DFT code (257 atoms): 65 s on 16 vCPUs (AMD EPYC).", "r²SCAN single point with a search for lower states in our DFT code (257 atoms): 113 s on 16 vCPUs (AMD EPYC).", "sketches of the reaction's routes from a model of springs: 4 s on 2 vCPUs (AMD EPYC).", "searches for saddles and their ends with a learned potential, and not DFT (257 atoms): 45 s on one shared H100.", "r²SCAN single point in our DFT code, 4 runs (257 atoms): 36 to 58 s each on 16 vCPUs (AMD EPYC, Intel Xeon, Intel Xeon 6975P-C).", "r²SCAN relaxation of a reaction's end in our DFT code, 8 runs (257 atoms): 74 to 128 s each on 16 vCPUs (AMD EPYC, Intel Xeon, Intel Xeon 6975P-C).", "r²SCAN elastic band in our DFT code, 3 runs (257 atoms): 608 to 770 s each on 16 vCPUs (AMD EPYC).", "r²SCAN single point with a search for lower states in our DFT code, 4 runs (257 atoms): 11 to 14 s each on one H100.", "HSE06 relaxation in our DFT code (257 atoms): 22 s on one H200.", "HSE06 single point with a search for lower states in our DFT code (257 atoms): 37 s on one H200.", "HSE06 relaxation of a reaction's end in our DFT code, 2 runs (257 atoms): 13 to 14 s each on one H100.", "HSE06 elastic band in our DFT code (257 atoms): 87 s on one H100.", "HSE06 single point with a search for lower states in our DFT code, 4 runs (257 atoms): 34 to 47 s each on one H100.", "HISS single point with a search for lower states in our DFT code, 4 runs (257 atoms): 48 to 63 s each on one H100.", "HISS single point with a search for lower states in our DFT code (257 atoms): 46 s on one H200.", "RPBE single point with a search for lower states in our DFT code, 4 runs (257 atoms): 10 to 13 s each on one H100.", "RPBE single point with a search for lower states in our DFT code (257 atoms): 91 s on 16 vCPUs (AMD EPYC).", "r²SCAN displacements of hydrogen in our DFT code, 3 runs (257 atoms): 256 to 281 s each on 16 vCPUs (AMD EPYC 9755, Intel Xeon 6975P-C)."]}